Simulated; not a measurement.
{"formula": "Cu2FeIrO4", "space_group": "P-3m1", "property": "orbital make-up of the electronic states", "method": {"name": "r²SCAN+U (U = 2.5 eV on Fe), with Löwdin's projections of the states", "program": "our DFT code", "known_error": "In our tests on eleven compounds of Cr to Ni, VASP's U, which acts on other orbitals than our DFT code's, gave the d states 1 to 9 points more of the valence edge, in one made the lowest empty state another band's, and moved the d states' centre up by up to 0.4 eV and the anion's p down by up to 0.6 in the five where those were compared, while another choice of orbitals often changes a share by 10 to 60% of itself."}, "notes": ["Our DFT code projects the states on free atoms' orbitals, made orthogonal by Löwdin's method, and our own script averages over energy, so counts and shares are approximate.", "A shell's centre is the mean energy of the middle 80% of its filled states, over all its element's atoms, and its marks are the means around their 10% and 90% points. Its count includes its share of the bonds, so a formally empty shell has one too.", "What a shell has below the lowest energy that is counted, as in the 2s bands of N, O and F, is left out, so its count can be short.", "Energies are from the valence-band top, and states are counted down to −12 eV. A shell may have gaps between its marks, so its centre is a mean and needn't be a level. Weight in a distant band can pull a mark far out, and the centre too.", "The U lowers the filled states of the shell that it acts on and raises the empty ones, so these figures depend on its size.", "The shares of the highest filled and the lowest empty state are means over any states that are degenerate with them. Those within 0.3 eV can differ, since a flatter band nearby can outweigh that state.", "The rest of the states lies in shells that aren't named, such as most elements' outer s, or in no orbital, as between the atoms. Most metals' empty p shells aren't projected on, so their neighbours' counts and shares take in part of that weight.", "These states are calculated without spin–orbit coupling, which would split Ir 5d.", "The remaining notes are on the crystal's structure and ground state.", "r²SCAN binds monovalent Cu in oxides too weakly against divalent Cu and the metal, by about 0.1 eV for each Cu atom in our test against measurement. So it makes Cu₂O unstable against CuO and Cu, though the real one is stable.", "In our tests on oxides, the gap in r²SCAN with a U missed measured ones by 0.5 eV on average, and was about as often too wide as too narrow.", "With spin–orbit coupling a gap in r²SCAN+U is usually too narrow, so it needn't be nearer the real one than the gap without.", "r²SCAN+U can choose the wrong magnetic order, or give one to a crystal that really has none."], "caution": "The crystal's structure or ground state is in some doubt; see the notes after the results.", "values": {"filled_shells": {"Cu 3d": {"electrons_per_atom": 9.6, "centre_eV": -1.98, "lower_mark_eV": -3.8, "upper_mark_eV": -1.2}, "Fe 3d": {"electrons_per_atom": 5.7, "centre_eV": -7.44, "lower_mark_eV": -8.7, "upper_mark_eV": -3.5}, "Ir 5d": {"electrons_per_atom": 7.2, "centre_eV": -2.33, "lower_mark_eV": -7.6, "upper_mark_eV": -0.3}, "O 2p": {"electrons_per_atom": 5.1, "centre_eV": -5.51, "lower_mark_eV": -8.0, "upper_mark_eV": -2.1}}, "shares_within_0.3_eV_of_the_valence_band_top_percent": {"Ir 5d": 61, "O 2p": 19, "Cu 3d": 11, "Fe 3d": 1, "the rest": 9}, "shares_within_0.3_eV_of_the_conduction_band_bottom_percent": {"Fe 3d": 89, "O 2p": 5, "Cu 3d": 1, "the rest": 4}, "shares_of_the_highest_filled_state_percent": {"Ir 5d": 45, "Cu 3d": 24, "O 2p": 23, "Fe 3d": 1, "the rest": 7}, "shares_of_the_lowest_empty_state_percent": {"Fe 3d": 88, "O 2p": 4, "Cu 3d": 2, "Ir 5d": 1, "the rest": 4}}, "structure": {"cell": {"a": 3.12, "c": 11.278}, "sites": [["Cu", "2d", "1/3", "2/3", 0.2493], ["Fe", "1a", 0, 0, 0], ["Ir", "1b", 0, 0, 0.5], ["O", "2d", "1/3", "2/3", 0.0878], ["O", "2d", "1/3", "2/3", 0.4124]], "relaxed_in": "r²SCAN+U (U = 2.5 eV on Fe)", "starting_structure": "a calculated one from the Open Quantum Materials Database"}, "ground_state": {"method": "r²SCAN+U", "program": "our DFT code", "energy_above_hull_meV_per_atom": 114, "magnetic_order": "antiferromagnetic"}, "notes_on_the_results": {"notes": ["The remaining notes are on the crystal's structure and ground state.", "In its magnetic order, a distortion shifts atoms by up to 0.01 Å, which is averaged out in the structure that is given.", "The ground state's band edges weren't searched for again with spin–orbit coupling, so its gap with that may be too wide."]}, "run_times": {"this_property": ["Our DFT code, r²SCAN+U single point with density of states (32 atoms, 150 k-points, 891-point k-mesh for the density of states, spin-polarised): 3.6 min on 16 vCPUs (AMD EPYC)."]}}